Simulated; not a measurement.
{"material": "amorphous Al₀.₅B₀.₅O₀.₃₃N₀.₇₈ on Si", "family": "amorphous insulators on silicon, germanium and other cubic channels", "design": {"channel": "Si", "host": "Al", "guest": "B", "share": 0.5, "nitrogen": 0.7}, "what": "one cell of amorphous Al₀.₅B₀.₅O₀.₃₃N₀.₇₈", "formula": "Al33B33N52O21", "method": "Quenched from the melt with the learned potential PET-MAD, which also gave the vibrations, and relaxed with its cell in r²SCAN (our DFT code). The gap with vibrations is from one snapshot, so its difference from the gap at rest is noisy. A gap is at Γ. It passes over one filled level for every 20 anions, and up to as many empty ones that are spread over fewer than ten atoms. The optical permittivity is from r²SCAN in VASP.", "check_against_measurements": {"summary": "This method failed its check, against internal photoemission from one group on 12 channels and photoemission from seven groups on silicon. Between channels, a change in the insulator's conduction edge over the channel's valence edge was 0.68 eV off (root mean square), where 0.5 was allowed and predicting no change gives 0.70. A change of insulator was 0.69 eV off for electrons, against 0.64, and 0.87 for holes, against 0.92. Without silica, both were about twice as far off as predicting no change. Against internal photoemission, the conduction edges of insulators other than silica lay 0.5 eV too low on silicon, on average, and 0.5 eV too high on germanium. Barriers for holes were 0.7 eV too high on average, and Al₂O₃'s and HfO₂'s on silicon 0.9 to 2.3 eV too high. Nine of the alloy channels weren't compared, SiGe among them. The channel's gap, which the barrier for electrons subtracts, is unchecked, as are the density, the permittivity and the bonds.", "properties": {}}, "caveats": ["By our own rule, a cell is partly crystallised if its cations' strongest Bragg peak is over half a perfect crystal's. Glassy ones have 0.15 to 0.4 of it, and some lie between.", "The hybrid's gaps of these glasses can miss those of real films by about 2 eV either way. Silica's is 9.9 eV against a measured 8.9 (Afanas'ev and Stesmans, 2000)."], "quench_ps": 13.8, "partly_crystallised": false, "density_g_cm3": 2.24, "optical_permittivity_zz": 3.057, "gap_ev": {"r2scan": 3.75, "hse06": 4.629, "dielectric_dependent_pbe0": 6.008, "dielectric_dependent_pbe0_with_vibrations": 5.621}, "cations": {"Al": {"anions_around": 4.091, "median_bond_angstrom": 1.859}, "B": {"anions_around": 2.758, "median_bond_angstrom": 1.435}}, "largest_force_left_ev_angstrom": 0.032, "structure_from_learned_potential": {"lattice_angstrom": [[11.981, 0.0, 0.0], [0.0, 11.981, 0.0], [0.0, 0.0, 11.981]], "sites_fractional": [["O", 0.834, 0.8881, 0.6362], ["O", 0.009, 0.1306, 0.8958], ["N", 0.1678, 0.5368, 0.7097], ["Al", 0.5647, 0.6996, 0.8863], ["N", 0.0853, 0.0055, 0.197], ["B", 0.1222, 0.3935, 0.1789], ["Al", 0.7522, 0.801, 0.5526], ["N", 0.051, 0.8989, 0.3844], ["O", 0.3749, 0.5357, 0.6641], ["Al", 0.358, 0.9923, 0.6231], ["N", 0.6843, 0.0053, 0.3252], ["O", 0.3187, 0.4974, 0.2115], ["O", 0.6595, 0.7709, 0.8047], ["Al", 0.1727, 0.8109, 0.3892], ["N", 0.3037, 0.3636, 0.683], ["N", 0.6722, 0.6169, 0.3451], ["Al", 0.9258, 0.9954, 0.8883], ["B", 0.2723, 0.8341, 0.5684], ["Al", 0.3509, 0.2577, 0.5649], ["B", 0.4812, 0.4882, 0.9194], ["N", 0.7587, 0.8046, 0.3893], ["N", 0.2816, 0.2301, 0.4261], ["Al", 0.0449, 0.5035, 0.7976], ["Al", 0.5894, 0.4409, 0.7607], ["O", 0.989, 0.927, 0.7634], ["N", 0.201, 0.6826, 0.3019], ["N", 0.4634, 0.5484, 0.324], ["N", 0.6305, 0.7303, 0.0233], ["Al", 0.1301, 0.5552, 0.357], ["Al", 0.7358, 0.4779, 0.3699], ["B", 0.9196, 0.6518, 0.65], ["B", 0.6943, 0.7153, 0.109], ["Al", 0.9025, 0.7839, 0.1158], ["N", 0.6781, 0.3283, 0.7984], ["Al", 0.9607, 0.2677, 0.8839], ["Al", 0.6086, 0.8889, 0.3916], ["N", 0.4093, 0.9516, 0.1332], ["O", 0.2549, 0.3876, 0.9352], ["N", 0.8, 0.6573, 0.6102], ["B", 0.6822, 0.1101, 0.2967], ["O", 0.505, 0.1349, 0.139], ["N", 0.9062, 0.0373, 0.4327], ["Al", 0.9484, 0.184, 0.4294], ["N", 0.2981, 0.1276, 0.1642], ["N", 0.4748, 0.3801, 0.859], ["Al", 0.3192, 0.8398, 0.8267], ["Al", 0.9297, 0.4051, 0.2917], ["B", 0.1433, 0.3522, 0.9723], ["N", 0.501, 0.992, 0.6867], ["N", 0.9171, 0.9132, 0.2095], ["B", 0.2119, 0.2149, 0.1163], ["N", 0.4236, 0.5305, 0.0089], ["N", 0.4839, 0.3678, 0.578], ["N", 0.7759, 0.9902, 0.8954], ["B", 0.4337, 0.8532, 0.2059], ["Al", 0.2844, 0.483, 0.0542], ["N", 0.2241, 0.6284, 0.047], ["N", 0.3618, 0.1687, 0.8612], ["O", 0.599, 0.9416, 0.9593], ["B", 0.4111, 0.076, 0.1424], ["N", 0.6849, 0.218, 0.2661], ["B", 0.7872, 0.309, 0.8251], ["B", 0.7211, 0.5781, 0.6177], ["B", 0.4171, 0.4506, 0.2603], ["B", 0.5881, 0.4211, 0.5423], ["Al", 0.1112, 0.8253, 0.7356], ["B", 0.0218, 0.0096, 0.4305], ["O", 0.2041, 0.8582, 0.0981], ["N", 0.9905, 0.5916, 0.9079], ["N", 0.4704, 0.8693, 0.325], ["B", 0.7861, 0.2822, 0.2748], ["B", 0.7406, 0.7177, 0.3092], ["B", 0.5635, 0.9286, 0.6222], ["Al", 0.2397, 0.9785, 0.1855], ["B", 0.9244, 0.8562, 0.6898], ["O", 0.5626, 0.5541, 0.8573], ["B", 0.5658, 0.588, 0.3335], ["B", 0.666, 0.0255, 0.9127], ["N", 0.8819, 0.2828, 0.7533], ["O", 0.0655, 0.3688, 0.8722], ["O", 0.643, 0.4002, 0.4472], ["Al", 0.7254, 0.8362, 0.917], ["N", 0.3753, 0.9713, 0.8851], ["N", 0.7731, 0.7201, 0.192], ["N", 0.9443, 0.2977, 0.5432], ["N", 0.0649, 0.4585, 0.2639], ["O", 0.1733, 0.8108, 0.8701], ["Al", 0.0767, 0.5805, 0.0349], ["N", 0.1125, 0.432, 0.0653], ["N", 0.4459, 0.3381, 0.2491], ["B", 0.4043, 0.4252, 0.6412], ["N", 0.8291, 0.3054, 0.9468], ["Al", 0.9648, 0.452, 0.5235], ["Al", 0.3736, 0.6758, 0.0273], ["N", 0.094, 0.1107, 0.445], ["Al", 0.58, 0.2718, 0.9031], ["Al", 0.828, 0.942, 0.3405], ["O", 0.3306, 0.1304, 0.6232], ["N", 0.4238, 0.7625, 0.9111], ["Al", 0.4723, 0.0696, 0.8139], ["N", 0.192, 0.0436, 0.9318], ["O", 0.5994, 0.1208, 0.8798], ["N", 0.8557, 0.7568, 0.9648], ["N", 0.9936, 0.9364, 0.0121], ["Al", 0.3386, 0.3141, 0.8353], ["B", 0.1186, 0.1333, 0.9467], ["N", 0.9821, 0.7494, 0.6805], ["Al", 0.1721, 0.7258, 0.1517], ["N", 0.2585, 0.8709, 0.6846], ["N", 0.635, 0.3053, 0.0481], ["N", 0.6383, 0.5034, 0.6241], ["N", 0.3533, 0.8967, 0.5046], ["Al", 0.1385, 0.9075, 0.9758], ["O", 0.2719, 0.9091, 0.3209], ["N", 0.1943, 0.2989, 0.1977], ["O", 0.7758, 0.4023, 0.2464], ["Al", 0.4596, 0.8992, 0.9908], ["B", 0.909, 0.2849, 0.6463], ["B", 0.2715, 0.4853, 0.6902], ["N", 0.1493, 0.2288, 0.0101], ["Al", 0.3504, 0.6407, 0.2623], ["O", 0.0252, 0.6949, 0.1257], ["O", 0.8765, 0.4863, 0.4114], ["B", 0.0252, 0.9364, 0.2731], ["N", 0.9716, 0.5385, 0.6567], ["B", 0.3724, 0.8948, 0.3867], ["B", 0.3041, 0.0693, 0.8971], ["B", 0.0964, 0.5454, 0.6143], ["B", 0.1901, 0.1645, 0.4379], ["B", 0.9178, 0.6752, 0.9255], ["B", 0.9948, 0.9703, 0.1249], ["Al", 0.5611, 0.2641, 0.1791], ["N", 0.4036, 0.7443, 0.1659], ["N", 0.1022, 0.5221, 0.4991], ["N", 0.6156, 0.8693, 0.5446], ["O", 0.1985, 0.7617, 0.5232], ["B", 0.7391, 0.3085, 0.0138], ["N", 0.8958, 0.259, 0.3092], ["Al", 0.3166, 0.2538, 0.2765]]}, "structure_after_r2scan": {"lattice_angstrom": [[11.998, -0.081, 0.109], [-0.081, 11.923, 0.019], [0.109, 0.019, 11.98]], "sites_fractional": [["O", 0.8389, 0.8879, 0.6351], ["O", 0.0074, 0.1264, 0.9035], ["N", 0.1658, 0.5334, 0.7093], ["Al", 0.5645, 0.7013, 0.8825], ["N", 0.0883, 0.0072, 0.199], ["B", 0.1226, 0.3932, 0.179], ["Al", 0.7549, 0.8021, 0.5517], ["N", 0.0508, 0.9002, 0.3865], ["O", 0.3723, 0.5365, 0.6604], ["Al", 0.3642, 0.9901, 0.6249], ["N", 0.6821, 0.0066, 0.324], ["O", 0.3174, 0.499, 0.2128], ["O", 0.6596, 0.775, 0.8001], ["Al", 0.1721, 0.8133, 0.391], ["N", 0.3024, 0.3623, 0.6838], ["N", 0.6718, 0.6191, 0.3392], ["Al", 0.9264, 0.9907, 0.8937], ["B", 0.2733, 0.8354, 0.5692], ["Al", 0.3524, 0.258, 0.5641], ["B", 0.4796, 0.4879, 0.9172], ["N", 0.7591, 0.8056, 0.3874], ["N", 0.2815, 0.2318, 0.4271], ["Al", 0.042, 0.499, 0.798], ["Al", 0.5917, 0.4423, 0.76], ["O", 0.9898, 0.9239, 0.7673], ["N", 0.2011, 0.6848, 0.3029], ["N", 0.4615, 0.5503, 0.3257], ["N", 0.6337, 0.7287, 0.0174], ["Al", 0.1325, 0.5543, 0.3584], ["Al", 0.736, 0.481, 0.365], ["B", 0.9202, 0.6503, 0.6507], ["B", 0.6965, 0.7165, 0.1031], ["Al", 0.9068, 0.7925, 0.1058], ["N", 0.6807, 0.3318, 0.7978], ["Al", 0.9594, 0.2627, 0.8847], ["Al", 0.6084, 0.888, 0.3936], ["N", 0.4092, 0.9525, 0.1346], ["O", 0.2536, 0.3877, 0.9349], ["N", 0.802, 0.6575, 0.6082], ["B", 0.6804, 0.1114, 0.293], ["O", 0.5076, 0.1361, 0.142], ["N", 0.904, 0.038, 0.4324], ["Al", 0.9457, 0.1857, 0.4292], ["N", 0.2996, 0.129, 0.1639], ["N", 0.4747, 0.3797, 0.8558], ["Al", 0.3195, 0.8374, 0.8279], ["Al", 0.9298, 0.4074, 0.2911], ["B", 0.1414, 0.3503, 0.9734], ["N", 0.5034, 0.9864, 0.6929], ["N", 0.9175, 0.9157, 0.2136], ["B", 0.2132, 0.215, 0.1166], ["N", 0.4222, 0.5277, 0.0086], ["N", 0.4824, 0.3678, 0.5759], ["N", 0.7766, 0.9911, 0.8995], ["B", 0.4351, 0.853, 0.2055], ["Al", 0.2818, 0.4812, 0.0551], ["N", 0.2233, 0.6266, 0.048], ["N", 0.362, 0.1676, 0.8641], ["O", 0.5965, 0.9411, 0.9594], ["B", 0.4129, 0.0773, 0.1433], ["N", 0.6858, 0.2201, 0.2618], ["B", 0.7878, 0.3079, 0.8247], ["B", 0.7207, 0.5792, 0.6149], ["B", 0.4158, 0.4534, 0.2593], ["B", 0.5861, 0.4223, 0.5384], ["Al", 0.1117, 0.8231, 0.7383], ["B", 0.0187, 0.0107, 0.4329], ["O", 0.2044, 0.8574, 0.1001], ["N", 0.9894, 0.5879, 0.9086], ["N", 0.4716, 0.867, 0.3248], ["B", 0.7876, 0.2836, 0.2724], ["B", 0.7409, 0.7222, 0.3034], ["B", 0.5667, 0.9238, 0.6279], ["Al", 0.2425, 0.9781, 0.1863], ["B", 0.9264, 0.8547, 0.6909], ["O", 0.5612, 0.556, 0.8537], ["B", 0.5647, 0.5904, 0.3318], ["B", 0.666, 0.0256, 0.9149], ["N", 0.883, 0.2749, 0.7543], ["O", 0.0651, 0.3643, 0.8719], ["O", 0.6409, 0.4029, 0.4421], ["Al", 0.7254, 0.8355, 0.9147], ["N", 0.3724, 0.9696, 0.8895], ["N", 0.7735, 0.7273, 0.1857], ["N", 0.9393, 0.2989, 0.5418], ["N", 0.0673, 0.4581, 0.2655], ["O", 0.1726, 0.8073, 0.8721], ["Al", 0.0752, 0.5796, 0.0347], ["N", 0.1087, 0.4299, 0.0655], ["N", 0.4458, 0.3411, 0.2473], ["B", 0.4035, 0.4255, 0.6404], ["N", 0.8284, 0.3049, 0.946], ["Al", 0.961, 0.4537, 0.5228], ["Al", 0.3736, 0.6732, 0.0272], ["N", 0.0905, 0.1145, 0.4491], ["Al", 0.5798, 0.2732, 0.902], ["Al", 0.8256, 0.945, 0.3393], ["O", 0.3424, 0.1296, 0.6237], ["N", 0.4241, 0.7612, 0.9107], ["Al", 0.4726, 0.0674, 0.8182], ["N", 0.1895, 0.0417, 0.9353], ["O", 0.6006, 0.1216, 0.8808], ["N", 0.8573, 0.758, 0.9556], ["N", 0.9914, 0.9273, 0.0187], ["Al", 0.3375, 0.3126, 0.8357], ["B", 0.1174, 0.1313, 0.9513], ["N", 0.9832, 0.7477, 0.6818], ["Al", 0.1705, 0.724, 0.1525], ["N", 0.2603, 0.8703, 0.6864], ["N", 0.6323, 0.3123, 0.0451], ["N", 0.6367, 0.504, 0.6209], ["N", 0.3569, 0.8974, 0.5054], ["Al", 0.1382, 0.9033, 0.9784], ["O", 0.2738, 0.9115, 0.3235], ["N", 0.1961, 0.3002, 0.1973], ["O", 0.7805, 0.405, 0.2426], ["Al", 0.4574, 0.8974, 0.9923], ["B", 0.9071, 0.2812, 0.646], ["B", 0.2694, 0.4836, 0.6888], ["N", 0.1491, 0.2273, 0.0126], ["Al", 0.3511, 0.6429, 0.2638], ["O", 0.024, 0.6964, 0.123], ["O", 0.8753, 0.4889, 0.4104], ["B", 0.0253, 0.9395, 0.2763], ["N", 0.969, 0.5361, 0.6583], ["B", 0.3741, 0.8951, 0.3869], ["B", 0.3026, 0.0679, 0.9007], ["B", 0.095, 0.5428, 0.6152], ["B", 0.1879, 0.1677, 0.4399], ["B", 0.9178, 0.6733, 0.9215], ["B", 0.9975, 0.9693, 0.1301], ["Al", 0.5618, 0.2677, 0.1781], ["N", 0.4062, 0.7442, 0.1637], ["N", 0.1018, 0.5205, 0.4998], ["N", 0.6168, 0.8665, 0.5463], ["O", 0.1969, 0.7648, 0.525], ["B", 0.7377, 0.3134, 0.0128], ["N", 0.8954, 0.2595, 0.3078], ["Al", 0.3167, 0.2549, 0.2756]]}, "run_times": ["r²SCAN and HSE06 on the channel's crystal in our DFT code (8 atoms): 26 s on 16 vCPUs (Intel Xeon).", "melt, quench and vibrations of the glass with PET-MAD, 6 runs (139 atoms): 1,760 to 4,435 s each on 4 vCPUs (AMD EPYC, Intel Xeon).", "r²SCAN relaxation of the glass in our DFT code, 6 runs (139 atoms): 171 to 433 s each on 16 vCPUs (AMD EPYC, Intel Xeon).", "levels of the glass in our DFT code, once with HSE06 and twice with dielectric-dependent PBE0, 6 runs (139 atoms): 123 to 656 s each on 16 vCPUs (AMD EPYC, Intel Xeon).", "melt and quench of the insulator on the channel with PET-MAD, 10 runs (264 atoms): 1,373 to 1,702 s each on 16 vCPUs (AMD EPYC, Intel Xeon).", "r²SCAN relaxation of the stack in our DFT code, 10 runs (264 atoms): 94 to 337 s each on 16 vCPUs (AMD EPYC, Intel Xeon)."]}